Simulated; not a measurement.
{"formula": "BaCuTeF", "space_group": "P4/nmm", "property": "Seebeck coefficient against doping and temperature", "of": {"carriers": "electrons"}, "method": {"name": "Boltzmann equation at a constant relaxation time, on HSE06's bands with spin–orbit coupling, as our own script fitted them to its levels and r²SCAN's", "program": "The DFT code and BoltzTraP2 26.3.1", "known_error": "In our only tests with gaps over 1 eV in r²SCAN, on three oxides and TiCoSb, whose gaps reach 2.2 eV, it fell short of all 14 measured coefficients, typically by a third. Our checks add no k-points between the lines that a note describes, so a value can occasionally be off by several times what they show, above all where many bands cross near an edge, as in a supercell."}, "notes": ["Each mass is that of one parabolic band with as many electrons and the same conductivity or Seebeck coefficient.", "The values without an axis are for grains of all orientations side by side.", "While one sign of carrier conducts, the coefficient depends on how the relaxation time changes with energy, and not on its length. The second set of values has scattering in proportion to the density of states, which in doped crystals missed measurements by more, nearly always falling short, and sometimes had the wrong sign.", "The highest power factor is sought among the dopings of 10¹⁷ to 10²¹ per cm³ that give the coefficient the carriers' own sign, and leave the Fermi level within 0.5 eV of the gap.", "Doping only moves the Fermi level in the static crystal's bands, which is crude at 10²¹ per cm³. Phonon drag and polarons are left out, and whether the crystal can be so doped or so heated isn't calculated.", "The remaining notes are on the crystal's structure and ground state.", "r²SCAN puts Cu's and Ag's filled d levels too high, so such a compound's gap is typically 0.6 to 1.1 eV too narrow, and can close.", "With spin–orbit coupling a gap in r²SCAN is usually too narrow, so it needn't be nearer the real one than the gap without."], "caution": "Some of these results are doubtful; see the notes after them.", "values": {"net_doping_per_cm3": [1e+18, 1e+19, 1e+20, 1e+21], "seebeck_coefficient_microvolt_per_K": {"300 K": [-378, -190, -57, null], "600 K": [-468, -274, -105, null], "900 K": [-520, -324, -143, null]}, "seebeck_coefficient_with_scattering_by_density_of_states_microvolt_per_K": {"300 K": [-332, -148, -31, null], "600 K": [-418, -225, -67, null], "900 K": [-468, -273, -98, null]}, "seebeck_coefficient_by_axis_microvolt_per_K": {"a": {"300 K": [-378, -190, -58, null], "600 K": [-469, -274, -107, null], "900 K": [-522, -326, -145, null]}, "c": {"300 K": [-378, -190, -49, null], "600 K": [-461, -265, -85, null], "900 K": [-502, -305, -116, null]}}, "conductivity_over_relaxation_time_1e18_per_ohm_m_s": {"300 K": [0.084, 0.83, 7.7, null], "600 K": [0.08, 0.79, 7.3, null], "900 K": [0.075, 0.75, 7.0, null]}, "conductivity_over_relaxation_time_by_axis_1e18_per_ohm_m_s": {"a": {"300 K": [0.12, 1.1, 10, null], "600 K": [0.11, 1.1, 10, null], "900 K": [0.1, 1.0, 9.6, null]}, "c": {"300 K": [0.023, 0.23, 2.0, null], "600 K": [0.021, 0.21, 1.8, null], "900 K": [0.019, 0.19, 1.6, null]}}, "undoped_seebeck_coefficient_microvolt_per_K": {"900 K": -355}, "undoped_seebeck_coefficient_with_scattering_by_density_of_states_microvolt_per_K": {"900 K": -774}, "undoped_seebeck_coefficient_by_axis_microvolt_per_K": {"a": {"900 K": -311}, "c": {"900 K": -1076}}, "undoped_conductivity_over_relaxation_time_1e18_per_ohm_m_s": {"900 K": 0.00013}, "undoped_conductivity_over_relaxation_time_by_axis_1e18_per_ohm_m_s": {"a": {"900 K": 0.00018}, "c": {"900 K": 2.1e-05}}, "undoped_carriers_of_each_sign_per_cm3": {"900 K": 1100000000000000.0}, "fermi_level_above_the_conduction_band_bottom_eV": {"300 K": [-0.05, 0.02, 0.18, null], "600 K": [-0.15, -0.02, 0.17, null], "900 K": [-0.28, -0.09, 0.14, null]}, "conductivity_mass_in_electron_masses": {"300 K": [0.33, 0.34, 0.37, null], "600 K": [0.35, 0.35, 0.38, null], "900 K": [0.37, 0.38, 0.41, null]}, "seebeck_mass_in_electron_masses": {"300 K": [0.41, 0.41, 0.42, null], "600 K": [0.41, 0.41, 0.41, null], "900 K": [0.41, 0.41, 0.41, null]}, "highest_power_factor_over_relaxation_time_1e10_W_per_m_K2_s": {"300 K": 3.3, "600 K": 8.6, "900 K": 14}, "doping_at_that_power_factor_per_cm3": {"300 K": 2e+19, "600 K": 5e+19, "900 K": 9e+19}, "seebeck_coefficient_at_that_power_factor_microvolt_per_K": {"300 K": -136, "600 K": -144, "900 K": -151}, "gap_of_these_bands_eV": 1.72}, "structure": {"origin_choice": 2, "cell": {"a": 4.422, "c": 9.415}, "sites": [["Ba", "2c", 0.25, 0.25, 0.3433], ["Cu", "2a", 0.75, 0.25, 0], ["Te", "2c", 0.25, 0.25, 0.8401], ["F", "2b", 0.75, 0.25, 0.5]], "relaxed_in": "r²SCAN", "starting_structure": "a calculated one from the Materials Project"}, "ground_state": {"method": "r²SCAN", "program": "dft", "energy_above_hull_meV_per_atom": 0, "magnetic_order": "none"}, "notes_on_the_results": {"notes": ["The bands are r²SCAN's, corrected by a fit to HSE06's own levels at 47 k-points. Near the edges the fit misses a point that is left out of it by about 2 meV, on average.", "The bands have a gap of 1.72 eV, against a gap of 1.07 eV in r²SCAN with spin–orbit coupling.", "Within 0.3 eV of their bottom, the conduction bands have minima at Γ (one valley).", "The sums count the calculated bands' states within 1.2 eV of the band edges, with BoltzTraP2's limit on the Fermi function's argument (fd._FD_XMAX) set to 60. For the second set, our script finds the mean squared velocity at each energy in bins of 0.005 meV, on up to eight randomly shifted k-meshes.", "BoltzTraP2 interpolated the bands from 314 k-points that symmetry leaves distinct, and misses further points near the edges by about 1 meV. The crystal's lattice planes lie up to 9.4 Å apart, so each k-point near a band edge was put on a line of 16 across the zone, at right angles to those planes. As a check, the sums were repeated with lines of half as many, and with a Fourier series that is smoother from one line to the next, each time with other random shifts. That changes the given tables of Seebeck coefficients and conductivities by 1% or less, with a coefficient's size taken as at least 86 μV/K and at most 500.", "The undoped values hang on the gap, and the coefficient above all on the assumption that electrons and holes have the same relaxation time. At 900 K they hold only for a perfect crystal, since a real one's defects can outnumber so few carriers. At 300 and 600 K so few carriers cross the gap that they aren't given.", "A null Seebeck coefficient at one doping is where the Fermi level would lie over 0.5 eV beyond the gap, which wasn't calculated."]}, "run_times": {"this_property": ["r²SCAN+SOC single point with band energies, 5 runs (8 atoms, 75 k-points): from 15 s (bands at 30 k-points) to 44 s (bands at 95 k-points) on 16 vCPUs, summing to 2.3 min.", "r²SCAN+SOC single point with band energies, 2 runs (8 atoms, 75 k-points): 17 s (bands at 6 k-points) and 24 s (bands at 14 k-points) on 4 vCPUs (AMD EPYC).", "Gaussian-process model of a hybrid's correction to the bands, 3 runs: 1 s each on 4 vCPUs (AMD EPYC), summing to 3 s.", "HSE06+SOC single point with band energies, 2 runs (8 atoms, 18 k-points, light settings): 1.8 min (bands at 23 k-points) and 1.9 min (bands at 18 k-points) on 16 vCPUs (AMD EPYC).", "BoltzTraP2, band interpolation and Boltzmann transport, 3 runs (8 atoms, 7 bands): from 15 s (174 irreducible k-points) to 19 s (314 irreducible k-points) on 4 vCPUs (AMD EPYC), summing to 51 s.", "BoltzTraP2, band interpolation and search for valleys (8 atoms, 7 bands, 130 irreducible k-points): 4 s on 4 vCPUs (AMD EPYC).", "Together these used 1.7 vCPU-hours."]}}